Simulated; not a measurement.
{"formula": "NbC", "space_group": "Fm-3m", "property": "the optical frequencies, with the atoms that move in each", "method": {"name": "lattice dynamics at Γ, starting from the crystal as relaxed in BEEF-vdW", "program": "VASP 6.6.1", "run_in": "BEEF-vdW", "as_run": ["VASP calculated the vibrations at Γ from displacements in BEEF-vdW, for the relaxed crystal."], "in_general": "The harmonic frequencies at the zone centre of the primitive cell are calculated in the ground state's own method and magnetic order, for a metal or an insulator. They leave out the longitudinal shift, anharmonicity and the rest of the zone, so they can't show that a crystal is stable. Against 15 or more crystals' measurements, r²SCAN's and HSE06's highest frequency was typically 2 or 3% off, more if soft. Our DFT code gives the force constants, or VASP the forces on displaced atoms, from which our own scripts take them. The scripts impose the crystal's symmetry and the acoustic sum rule, and find the modes."}, "notes": ["VASP calculated the vibrations at Γ from displacements in BEEF-vdW, for the relaxed crystal."], "values": {"lowest_optical_vibration_at_Γ_in_cm⁻¹": 514, "highest_vibration_at_Γ_without_the_longitudinal_shift_in_cm⁻¹": 514}, "structure": {"cell": {"a": 4.487}, "sites": [["Nb", "4a", 0, 0, 0], ["C", "4b", 0.5, 0.5, 0.5]], "relaxed_in": "BEEF-vdW", "starting_structure": "a measured one from the Crystallography Open Database"}, "notes_on_the_results": {"notes": ["Optical vibrations at Γ in cm⁻¹: 514 (×3). Its kinetic energy is 89% C and 11% Nb.", "Each element's frequency in cm⁻¹, if one of its atoms moved in every primitive cell, all in step, with the other atoms held, as a root mean square over sites and directions: Nb 174 and C 484. That leaves out the forces between an atom and its own copies, the nearest 3.2 Å away, so an atom that moved alone could be far faster. The root mean square of all the frequencies at Γ, with the three acoustic ones as zero, is 364 cm⁻¹."]}, "run_times": {"this_calculation": ["VASP, BEEF-vdW forces in one displaced cell for Γ phonons, 2 runs (2 atoms, 21×21×21 k-mesh): 81 to 82 s each on 16 vCPUs (Intel Xeon)."]}}